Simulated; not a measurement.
{"formula": "Mn2Pd6Sn", "space_group": "P-1", "property": "plasma frequency and Fermi velocity", "method": {"name": "r²SCAN", "program": "The DFT code and BoltzTraP2 26.3.1", "known_error": "In our tests on 28 metals, its plasma frequencies missed the measured ones by 13% in the median and were mostly too high, most of all in the magnets Fe and FeSn, at 1.7 and 2.6 times the measured."}, "notes": ["BoltzTraP2 interpolated the bands from 9804 irreducible k-points. The sums over the Fermi surface are at 300 K, without spin–orbit coupling. The plasma frequency is Drude's, unscreened. All electrons are taken to have one mean free path λ, which isn't calculated. Correlations that make electrons heavier are left out.", "These are the figures of the magnetic order that is given, and can change much with that order.", "The remaining notes are on the crystal's structure and ground state.", "r²SCAN can give a metal moments that are too large, or that the real one lacks, and can choose the wrong order."], "values": {"plasma_frequency_eV": 4.05, "rms_fermi_velocity_1e5_m_per_s": 5.23, "resistivity_times_mean_free_path_1e-16_ohm_m2": 16.5, "lowest_plasma_frequency_eV": 3.77, "highest_plasma_frequency_eV": 4.53, "resistivity_times_mean_free_path_along_best_axis_1e-16_ohm_m2": 13.5, "resistivity_times_mean_free_path_along_worst_axis_1e-16_ohm_m2": 19.1}, "structure": {"cell": {"a": 4.686, "b": 4.918, "c": 6.439, "alpha": 73.06, "beta": 78.8, "gamma": 83.42}, "sites": [["Mn", "2i", 0.3381, 0.6613, 0.3407], ["Pd", "2i", 0.1117, 0.5465, 0.771], ["Pd", "2i", 0.2189, 0.1187, 0.5568], ["Pd", "2i", 0.447, 0.2152, 0.1118], ["Sn", "1a", 0, 0, 0]], "relaxed_in": "r²SCAN", "starting_structure": "a calculated one from the Alexandria database"}, "ground_state": {"method": "r²SCAN", "program": "dft", "energy_above_hull_meV_per_atom": 50, "magnetic_order": "antiferromagnetic"}, "notes_on_the_results": {"notes": ["The plasma frequency is 4.53 eV at 5° from c, 3.81 at 13° from the normal to the ac plane and 3.77 at 9° from the normal to the bc plane, with a root mean square of 4.05. On their own k-mesh, these sums have 0.36 states per eV and atom at the Fermi level.", "The resistivity times λ is 13.5 × 10⁻¹⁶ Ω m² at 4° from c, 18.2 at 16° from the normal to the ac plane and 19.1 at 12° from the normal to the bc plane, with a harmonic mean of 16.5."]}, "run_times": {"this_property": ["r²SCAN single point with band energies, 60 runs (18 atoms, 384 k-points, spin-polarised): from 87 s (bands at 158 k-points) to 2.7 min (bands at 279 k-points) on 16 vCPUs (AMD EPYC), summing to 2.2 h.", "BoltzTraP2, band interpolation and Boltzmann transport, 3 runs (18 atoms, 14 bands): from 5 s (158 irreducible k-points) to 9 s (1,145 irreducible k-points) on 4 vCPUs (Intel Xeon), summing to 20 s.", "BoltzTraP2, band interpolation and Boltzmann transport, 2 runs (18 atoms, 14 bands): 26 s (3,345 irreducible k-points) and 3.6 min (9,804 irreducible k-points) on 32 vCPUs.", "Together these used 37 vCPU-hours."]}}